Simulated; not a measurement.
{"formula": "CaIrCuSi2", "space_group": "I-4m2", "property": "optical response and colour of a metal", "method": {"name": "r²SCAN", "program": "dft", "known_error": "In our tests on 21 metals, its reflectance near 633 nm missed the measured one by 4 percentage points in the median, but by 19 to 28 in copper, TiN and AuAl₂, and in an earlier test by 38 in VN."}, "notes": ["The spectrum is that of independent particles, without local fields or spin–orbit coupling. The free electrons' damping isn't calculated, but taken as 0.1 eV. The transitions between bands are smeared by 0.1 eV, and their lifetimes, which would smooth peaks and dips, are left out.", "A reflectance is a flat surface's at normal incidence, and the colour is that of its mirror reflection in daylight. They and ε are means over polarisations. The film is free-standing and has that mean ε, and the sunlight is AM1.5G. The sphere is far smaller than the wavelength, and a value for a range is a mean over photon energy. The dip is the lowest clear local minimum from 390 to 750 nm, and its place is only rough.", "r²SCAN puts the filled d bands of Cu too high, so any transitions from them begin too low, in a true metal by some tenths of an eV.", "The lowest plasmon is taken as the first energy at which ε₁ rises through zero with an ε₂ under 2, or under 5 if that zero is sharp. The strongest peak of energy loss can lie far higher. Over 8 eV ε₁ often grazes zero, so the plasmon can be many eV wide, and another zero could have counted. Its energy hasn't been tested against measurement."], "structure": {"cell": {"a": 4.058, "c": 9.963}, "sites": [["Ca", "2a", 0, 0, 0], ["Ir", "2c", 0, 0.5, 0.25], ["Cu", "2d", 0, 0.5, 0.75], ["Si", "4e", 0, 0, 0.3765]], "relaxed_in": "r²SCAN", "starting_structure": "a calculated one from the Alexandria database"}, "values": {"unscreened_plasma_energy_of_free_electrons_eV": 5.13, "least_unscreened_plasma_energy_over_polarisations_eV": 4.82, "polarisation_of_plasmon_and_onset": "none, as they are those of the mean ε", "lowest_plasmon_eV": 17.16, "interband_onset_eV": null, "reflectance_percent": {"450 nm": 33, "550 nm": 51, "633 nm": 68, "650 nm": 70}, "permittivity_at_633_nm": {"ε1": -8.7, "ε2": 7.8}, "dip_in_reflectance": {"wavelength_nm": 440, "reflectance_percent": 31}, "interband_ε2": {"0.5 eV": 48, "0.75 eV": 56, "1 eV": 39, "1.25 eV": 24, "1.5 eV": 16, "2 eV": 7.0, "3 eV": 7.4, "5 eV": 6.6}, "plasmonic_quality_−ε1/ε2_at_633_nm": 1.1, "colour_CIELAB": {"L*": 77, "a*": 7, "b*": 21, "C*": 22}, "sunlight_absorbed_by_an_opaque_piece_percent": 37, "daylight_through_a_10_nm_film_percent": 49, "width_of_hyperbolic_range_eV": 0.0, "absorption_of_a_small_sphere_in_water_um2_per_um3": {"400 to 700 nm": 29, "700 to 1350 nm": 4.9}, "mean_interband_ε2_from_800_to_2500_nm": 37}, "ground_state": {"method": "r²SCAN", "program": "dft", "energy_above_hull_meV_per_atom": 68, "magnetic_order": "none"}, "notes_on_the_results": {"notes": ["The free electrons' plasma energy is 5.13 eV (5.3 across c and 4.8 along c). The mean ε₁ first rises through zero at 2.64 eV, but with an ε₂ of 6.7 that is too damped to count as a plasmon. The lowest zero that is sharp, or has little loss, is the plasmon at 17.16 eV.", "Up to 8 eV, the mean ε₂ of the transitions between bands has local peaks of 57 at 0.7 eV and 9.3 at 4.5 eV. It is already over 1 at 0.3 eV, the lowest energy that is looked at, so no onset is given. A clear window, in which it stays under 1 just above the plasmon, is looked for only where the plasmon lies under 5 eV.", "Between 0.5 and 5 eV, a small sphere of it in water absorbs with its most prominent peak at 2.32 eV, where its cross-section for each volume is 39 μm² per μm³ and ε is −3.5 + 5.0i for the polarisation that absorbs most. By 5 eV that cross-section has risen further, to 64. The sphere's plasmon needs ε₁ near −3.5 and a small ε₂.", "From 5.04 eV to 5.31 eV, ε₁ is negative for one polarisation and positive for another, and that is the widest of several such stretches. But to count as hyperbolic it has to be larger in size than ε₂ in both, and no such range is 0.05 eV wide. Within that stretch it comes nearest at 5.16 eV, where ε is 0.26 + 6.0i across c and −0.17 + 7.1i along c."]}, "run_times": {"this_property": ["r²SCAN single point with independent-particle optics (5 atoms, 864 k-points, 64 bands, k·p interpolation between the k-points): 54 s on 4 vCPUs (AMD EPYC)."]}}